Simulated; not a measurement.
{"formula": "Ni", "space_group": "P6_3/mmc", "property": "lattice thermal conductivity", "of": {"temperature_K": 600}, "method": {"name": "the phonons' Boltzmann equation with three-phonon, four-phonon and isotope scattering but none by electrons or spins, and wave-like tunnelling between branches, on forces from r²SCAN", "program": "The DFT code, phono3py 4.13 and FourPhonon 1.3, with our own scripts for the force constants", "known_error": "In our test on six metals, against the lattice's part in published calculations that have the electrons' scattering, three came within 15% and three were about 2 to 4 times too high, and four carbides and nitrides that we checked for their high values were 4 to 9 times too high."}, "notes": ["The conductivity is a mean over directions, for the perfect lattice as it is at 0 K, whether or not that survives to this temperature.", "The force constants were fitted to the forces in 76 randomly displaced supercells.", "The forces are those of the ferromagnetic state that was calculated, at 0 K. Heat that the spins carry is left out, and so is their scattering of phonons. That scattering would lower the lattice's part, above all where the spins are disordered.", "In r²SCAN the crystal has no gap, or one of under 0.1 eV. Heat that electrons carry, which is most of a good metal's, is left out, and so is their scattering of phonons. In our test, InAs, InSb and black phosphorus, whose calculated gaps are under 0.1 eV, came within 13% of their measured conductivities. Cu, TiC and θ-TaN came within 15% of the lattice's part in published calculations that have that scattering, but W was 4 times as high. Al was about 2 to 3.5 times as high as published even without it. TiN, HfN, TaC and NbC, which were checked for their high values, were 4 to 9 times as high as published lattice parts.", "The strongest bonds set the cubic forces' share, which says little of a loosely held atom.", "The carriers' medians are weighted by the heat that each mode carries, and that of the free path needn't be the product of the other two. These medians follow whichever modes still carry the heat, so more scattering can raise them.", "Branches are counted from the lowest at each wavevector.", "The phonons' mesh has 10,935 wavevectors, and a listed mode's share of the heat is that of all its equivalent wavevectors together. The modes nearest Γ also stand for the longer waves that the mesh misses, so their shares, and those of the lowest frequencies, depend on the mesh. The four-phonon rates are sampled at random, so the lifetime and share of a mode that is scattered mostly that way can be far off.", "Tunnelling between branches is in the conductivity, and is left out of the shares of the heat and of the medians. Tunnelling isn't calculated again for any figure in grains, with one isotope or without four-phonon scattering.", "The grains' walls are taken to scatter every phonon.", "The heat capacity and the diffusivity too are the vibrations' alone.", "The supercells' electrons are smeared by 0.2 eV, which weakens any anomaly that comes from the Fermi surface.", "Wavevectors q are in the reciprocal axes of the conventional cell.", "The remaining notes are on the crystal's structure and ground state.", "A real form can lie above another if it is made at high pressure or temperature. DFT can also misrank two forms, as r²SCAN puts rutile above anatase, and hcp Co above bcc.", "r²SCAN can give a metal moments that are too large, or that the real one lacks, and can choose the wrong order."], "structure": {"cell": {"a": 2.446, "c": 4.071}, "sites": [["Ni", "2c", "1/3", "2/3", 0.25]], "relaxed_in": "r²SCAN", "starting_structure": "a calculated one from the Materials Project"}, "values": {"conductivity_W_per_m_K": 8.8, "conductivity_by_axis_W_per_m_K": {"a": 9.7, "b": 9.7, "c": 7.0}, "isotopically_pure_conductivity_W_per_m_K": 9.1, "conductivity_in_100_nm_grains_W_per_m_K": 7.9, "lattice_thermal_diffusivity_mm2_per_s": 2.3, "isochoric_heat_capacity_MJ_per_m3_K": 3.85, "heat_carriers": {"median_free_path_nm": 5.2, "median_speed_km_per_s": 2.7, "median_lifetime_ps": 1.7, "percent_of_heat_capacity_that_carries_half_the_heat": 11}, "frequency_below_which_heat_is_carried_cm-1": {"50%": 156, "90%": 220}, "percent_of_heat_by_frequency_cm-1": {"0 to 25": 2, "25 to 50": 8, "50 to 75": 5, "75 to 100": 7, "100 to 125": 8, "125 to 150": 15, "150 to 175": 18, "175 to 200": 16, "200 to 225": 11, "225 to 250": 5, "over 250": 3}, "percent_of_heat_by_branch": {"1": 17, "2": 24, "3": 23, "4": 16, "5": 17, "6": 3}, "modes_that_carry_the_most_heat": [{"branch": 3, "at": "q = (1/27, 0, 0)", "equivalent_wavevectors": 6, "frequency_cm-1": 37, "speed_km_per_s": 6.2, "lifetime_ps": 22, "percent_of_heat": 1.9}, {"branch": 3, "at": "q = (1/27, 0, 1/15)", "equivalent_wavevectors": 12, "frequency_cm-1": 47, "speed_km_per_s": 5.8, "lifetime_ps": 14, "percent_of_heat": 1.8}, {"branch": 2, "at": "q = (1/27, 0, 1/15)", "equivalent_wavevectors": 12, "frequency_cm-1": 29, "speed_km_per_s": 3.7, "lifetime_ps": 18, "percent_of_heat": 0.9}, {"branch": 3, "at": "q = (0, 0, 1/15)", "equivalent_wavevectors": 2, "frequency_cm-1": 37, "speed_km_per_s": 6.6, "lifetime_ps": 25, "percent_of_heat": 0.9}, {"branch": 2, "at": "q = (1/27, 0, 0)", "equivalent_wavevectors": 6, "frequency_cm-1": 20, "speed_km_per_s": 3.3, "lifetime_ps": 29, "percent_of_heat": 0.7}, {"branch": 1, "at": "q = (1/27, 0, 1/15)", "equivalent_wavevectors": 12, "frequency_cm-1": 24, "speed_km_per_s": 3.1, "lifetime_ps": 17, "percent_of_heat": 0.6}, {"branch": 3, "at": "q = (1/27, 1/27, 1/15)", "equivalent_wavevectors": 12, "frequency_cm-1": 68, "speed_km_per_s": 5.7, "lifetime_ps": 5.8, "percent_of_heat": 0.6}, {"branch": 3, "at": "q = (1/27, 0, 2/15)", "equivalent_wavevectors": 12, "frequency_cm-1": 76, "speed_km_per_s": 6.0, "lifetime_ps": 5.3, "percent_of_heat": 0.6}], "heat_capacity_weighted_anharmonic_linewidth_percent_of_frequency": 2.4, "cubic_forces_at_classical_thermal_displacements_percent_of_harmonic": 25, "four_phonon_percent_of_heat_carrying_phonons_scattering": 29, "tunnelling_percent_of_conductivity": 2}, "ground_state": {"method": "r²SCAN", "program": "dft", "energy_above_hull_meV_per_atom": 47, "magnetic_order": "ferromagnetic"}, "notes_on_the_results": {"notes": ["The conductivity would be 72% higher without four-phonon scattering, and 13% lower in the relaxation-time approximation. The rise without four-phonon scattering is more than those collisions' share suggests, partly since it rests on modes with little other scattering, which are sampled coarsely.", "Our own correction for the longest sound waves, which phono3py's mesh samples poorly, gives 3% of the conductivity.", "A separate calculation of its harmonic spectrum, by frozen waves, found no imaginary mode at its own wavevectors.", "The remaining notes are on the crystal's structure and ground state.", "The crystal lies 47 meV per atom above another structure of this formula, a measured one (COD 9013024) in space group Fm-3m."]}, "run_times": {"this_property": ["Drawing of randomly displaced supercells: 1 s on 4 vCPUs (AMD EPYC).", "r²SCAN single point, 80 runs (spin-polarised): from 21 s (16 atoms, 90 k-points) to 3.6 min (32 atoms, 54 k-points) on 16 vCPUs, summing to 91 min.", "phono3py and FourPhonon, phonon Boltzmann transport with three-phonon scattering and randomly sampled four-phonon processes, after a fit of force constants to given forces (2 atoms, 10,935 three-phonon q-points): 5.8 min on 16 vCPUs (AMD EPYC).", "Together these used 26 vCPU-hours."]}}